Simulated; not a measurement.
{"formula": "YMg2Sb2", "space_group": "P-3m1", "property": "orbital make-up of the electronic states", "method": {"name": "r²SCAN+rVV10, with Löwdin's projections of the states", "program": "our DFT code", "known_error": "In our tests on 61 crystals, our DFT code and VASP agreed within 0.05 eV on a centre and 1 point on a share nine times in ten, but another choice of orbitals often changes a share by 10 to 60% of itself, and typically moves a centre by 0.1 eV, or by 0.3 for an early metal's d and 0.7 for a metal's p."}, "notes": ["Our DFT code projects the states on free atoms' orbitals, made orthogonal by Löwdin's method, and our own script averages over energy, so counts and shares are approximate.", "A shell's centre is the mean energy of the middle 80% of its filled states, over all its element's atoms, and its marks are the means around their 10% and 90% points. Its count includes its share of the bonds, so a formally empty shell has one too.", "Energies are from the Fermi level, and states are counted down to −17 eV. A shell may have gaps between its marks, so its centre is a mean and needn't be a level. Weight in a distant band can pull a mark far out, and the centre too.", "Densities of states are of both spins, and are converged to about 5%, except beside narrow peaks and in dips. Those at the Fermi level are averaged over about 0.1 eV, so beside a steep edge they take in its tail.", "The rest of the states lies in shells that aren't named, such as most elements' outer s, or in no orbital, as between the atoms. Most metals' empty p shells aren't projected on, so their neighbours' counts and shares take in part of that weight.", "The d shell of Y is wide enough to take in part of the neighbours' states, so its weight in the filled states and at the Fermi level can be too high.", "These states are calculated without spin–orbit coupling, which would split Sb 5p."], "structure": {"cell": {"a": 4.624, "c": 7.239}, "sites": [["Y", "1a", 0, 0, 0], ["Mg", "2d", "1/3", "2/3", 0.3587], ["Sb", "2d", "1/3", "2/3", 0.7588]], "relaxed_in": "r²SCAN+rVV10", "starting_structure": "a calculated one from the Alexandria database"}, "values": {"filled_shells": {"Y 4d": {"electrons_per_atom": 2.3, "centre_eV": -2.92, "lower_mark_eV": null, "upper_mark_eV": -0.2}, "Sb 5s": {"electrons_per_atom": 1.7, "centre_eV": -10.64, "lower_mark_eV": -11.2, "upper_mark_eV": -8.9}, "Sb 5p": {"electrons_per_atom": 4.5, "centre_eV": -3.76, "lower_mark_eV": -5.4, "upper_mark_eV": -2.5}}, "states_at_the_fermi_level_per_eV_per_atom": 0.34, "mean_states_per_eV_per_atom_in_ranges_from_the_fermi_level": {"−1.5 to 0 eV": 0.13, "−0.3 to 0 eV": 0.31, "0 to 0.3 eV": 0.49, "0 to 1.5 eV": 0.7}, "shares_at_the_fermi_level_percent": {"Y 4d": 69, "Sb 5p": 9, "Sb 5s": 1, "the rest": 21}, "states_at_the_fermi_level_per_eV_per_atom_of_its_element": {"Y 4d": 1.18, "Sb 5s": 0.012, "Sb 5p": 0.074}}, "ground_state": {"method": "r²SCAN+rVV10", "program": "our DFT code", "energy_above_hull_meV_per_atom": 68, "magnetic_order": "none"}, "notes_on_the_results": {"notes": ["Part of Y 4d lies far down, among the s bands, which pull its lower mark down to −8.0 eV, so that isn't given as a value.", "Within 1.5 eV of the Fermi level the density of states, per eV and atom and averaged over about 0.1 eV, is highest (1.21) at +1.45 eV. Unaveraged, it is under 0.002, as in a gap or a very light band, from about −1.29 to −0.89 eV."]}, "run_times": {"this_property": ["Our DFT code, r²SCAN+rVV10 single point with density of states (5 atoms, 405 k-points, 2,304-point k-mesh for the density of states): 11 s on 16 vCPUs (Intel Xeon)."]}}